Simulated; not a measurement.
{"formula": "PuSI", "space_group": "Pmmn", "property": "band gap", "method": {"name": "HSE06, without phonons or spin–orbit coupling", "program": "dft", "known_error": "We have no test on such magnets, and in our tests on four magnetic dioxides of actinides HSE06 missed the measured gap by 0.3 eV on average."}, "notes": ["The least direct gap is taken within one spin.", "HSE06 with spin–orbit coupling isn't set up here for magnets.", "Spin–orbit coupling, which is left out, splits a partly filled f shell, and may change this gap markedly.", "Coordinates of k are in the reciprocal axes of the conventional cell.", "The remaining notes are on the crystal's structure and ground state.", "A partly filled 5f shell has several states in r²SCAN, and a calculation can end in one that is up to 0.1 eV per atom above the lowest, with another gap and another ranking of the magnetic orders.", "r²SCAN puts the filled 5f levels of plutonium too high and the empty ones too low, so the real gap may be much wider than r²SCAN's.", "The ground state's two gaps alone don't show whether spin–orbit coupling has inverted the bands.", "r²SCAN+rVV10 can choose the wrong magnetic order, or give one to a crystal that really has none."], "caution": "The crystal's structure or ground state is in some doubt; see the notes after the results.", "values": {"band_gap_eV": 1.66, "gap_type": "indirect", "valence_top_at": "Γ", "conduction_bottom_at": "zone-boundary point k = (0.5, 0, 0)", "least_direct_gap_eV": 1.9, "least_direct_gap_at": "Γ", "band_gap_with_spin_orbit_eV": null}, "structure": {"origin_choice": 2, "cell": {"a": 4.401, "b": 5.417, "c": 9.02}, "sites": [["Pu", "2a", 0.25, 0.25, 0.1259], ["S", "2b", 0.25, 0.75, 0.0664], ["I", "2b", 0.25, 0.75, 0.6307]], "relaxed_in": "r²SCAN+rVV10", "starting_structure": "a calculated one, made by putting other elements into a structure from the Materials Project or the Crystallography Open Database and relaxing it with the learned potential PET-OMat"}, "ground_state": {"method": "r²SCAN+rVV10", "program": "dft", "energy_above_hull_meV_per_atom": 42, "band_gap_eV": 0.13, "band_gap_with_spin_orbit_eV": 0.18, "magnetic_order": "ferromagnetic", "kind_of_order_is_decided_in_this_method": false}, "notes_on_the_results": {"notes": ["Both edges belong to the majority spin.", "The remaining notes are on the crystal's structure and ground state.", "The ground state's moments on plutonium are the spins alone, without the orbital moments that spin–orbit coupling brings. The real moments on plutonium, and their order, may be quite different, or they may vanish.", "The magnetic order is undecided, since the lowest states are too close to rank with confidence."]}, "run_times": {"this_property": ["HSE06 single point with band energies, 2 runs (6 atoms, 32 k-points, bands at 1 k-point, spin-polarised): 2.2 to 3.6 min each on 16 vCPUs (Intel Xeon).", "PBEsol+U single point, 2 runs (6 atoms, 18 k-points, spin-polarised): 16 to 22 s each on 4 vCPUs (Intel Xeon).", "PBEsol+U search for the lowest filling of the orbitals (6 atoms, 18 k-points, spin-polarised, light settings): 2.0 min on 4 vCPUs (Intel Xeon).", "Together these used 1.7 vCPU-hours."]}}